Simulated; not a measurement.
{"formula": "Ba7Nb4MoO20", "space_group": "P3m1", "property": "electric field gradients and quadrupole couplings", "method": {"name": "r²SCAN", "program": "dft", "known_error": "In our tests on 74 crystals, 83 quadrupole couplings of various elements lay typically 10% from the measured ones, and within 25% four times in five, though small ones can be far off."}, "notes": ["The gradients are for atoms at rest. Vzz is the tensor's principal value of largest size. A coupling is the size of eQVzz/h, for the isotope's tabulated quadrupole moment Q (Stone, IAEA, INDC(NDS)-0833, 2021). A site's number counts its element's sites in the structure's order.", "The remaining notes are on the crystal's structure and ground state.", "The gap in r²SCAN is typically 20 to 30% too narrow, by our tests."], "caution": "Some of these results are doubtful; see the notes after them.", "structure": {"cell": {"a": 5.88, "c": 16.598}, "sites": [["Ba", "1a", 0, 0, 0], ["Ba", "1a", 0, 0, 0.2677], ["Ba", "1a", 0, 0, 0.5631], ["Ba", "1b", "1/3", "2/3", 0.4521], ["Ba", "1b", "1/3", "2/3", 0.7016], ["Ba", "1c", "2/3", "1/3", 0.0977], ["Ba", "1c", "2/3", "1/3", 0.8483], ["Nb", "1a", 0, 0, 0.7767], ["Nb", "1b", "1/3", "2/3", 0.179], ["Nb", "1b", "1/3", "2/3", 0.9257], ["Nb", "1c", "2/3", "1/3", 0.6245], ["Mo", "1c", "2/3", "1/3", 0.3702], ["O", "1b", "1/3", "2/3", 0.2908], ["O", "1c", "2/3", "1/3", 0.2637], ["O", "3d", 0.1625, 0.8375, 0.1428], ["O", "3d", 0.1632, 0.8368, 0.8422], ["O", "3d", 0.4946, 0.5054, 0.9784], ["O", "3d", 0.5061, 0.4939, 0.5695], ["O", "3d", 0.831, 0.169, 0.4046], ["O", "3d", 0.8375, 0.1625, 0.7053]], "relaxed_in": "r²SCAN", "starting_structure": "a calculated one from the Materials Project"}, "values": {"sites": {"Ba1": {"Vzz_1e21_V_per_m2": -0.42, "asymmetry": 0.0, "isotope": "137Ba", "quadrupole_coupling_size_MHz": 2.4, "highest_NQR_line_MHz": 1.2}, "Ba2": {"Vzz_1e21_V_per_m2": -24.1, "asymmetry": 0.0, "isotope": "137Ba", "quadrupole_coupling_size_MHz": 138, "highest_NQR_line_MHz": 68.8}, "Ba3": {"Vzz_1e21_V_per_m2": 4.53, "asymmetry": 0.0, "isotope": "137Ba", "quadrupole_coupling_size_MHz": 25.8, "highest_NQR_line_MHz": 12.9}, "Ba4": {"Vzz_1e21_V_per_m2": -20.2, "asymmetry": 0.0, "isotope": "137Ba", "quadrupole_coupling_size_MHz": 115, "highest_NQR_line_MHz": 57.7}, "Ba5": {"Vzz_1e21_V_per_m2": -2.68, "asymmetry": 0.0, "isotope": "137Ba", "quadrupole_coupling_size_MHz": 15.3, "highest_NQR_line_MHz": 7.66}, "Ba6": {"Vzz_1e21_V_per_m2": -11.2, "asymmetry": 0.0, "isotope": "137Ba", "quadrupole_coupling_size_MHz": 63.8, "highest_NQR_line_MHz": 31.9}, "Ba7": {"Vzz_1e21_V_per_m2": -3.26, "asymmetry": 0.0, "isotope": "137Ba", "quadrupole_coupling_size_MHz": 18.6, "highest_NQR_line_MHz": 9.29}, "Nb1": {"Vzz_1e21_V_per_m2": 2.48, "asymmetry": 0.0, "Vzz_axis": "along c", "isotope": "93Nb", "quadrupole_coupling_size_MHz": 19.2, "highest_NQR_line_MHz": 3.2}, "Nb2": {"Vzz_1e21_V_per_m2": 0.83, "asymmetry": 0.0, "Vzz_axis": "along c (towards a neighbouring O)", "isotope": "93Nb", "quadrupole_coupling_size_MHz": 6.42, "highest_NQR_line_MHz": 1.07}, "Nb3": {"Vzz_1e21_V_per_m2": 6.16, "asymmetry": 0.0, "Vzz_axis": "along c", "isotope": "93Nb", "quadrupole_coupling_size_MHz": 47.7, "highest_NQR_line_MHz": 7.95}, "Nb4": {"Vzz_1e21_V_per_m2": 5.1, "asymmetry": 0.0, "Vzz_axis": "along c", "isotope": "93Nb", "quadrupole_coupling_size_MHz": 39.5, "highest_NQR_line_MHz": 6.58}, "Mo": {"Vzz_1e21_V_per_m2": 1.07, "asymmetry": 0.0, "isotope": "95Mo", "quadrupole_coupling_size_MHz": 0.569, "highest_NQR_line_MHz": 0.171}, "O1": {"Vzz_1e21_V_per_m2": -1.41, "asymmetry": 0.0, "isotope": "17O", "quadrupole_coupling_size_MHz": 0.873, "highest_NQR_line_MHz": 0.262}, "O2": {"Vzz_1e21_V_per_m2": 1.05, "asymmetry": 0.0, "isotope": "17O", "quadrupole_coupling_size_MHz": 0.652, "highest_NQR_line_MHz": 0.195}, "O3": {"Vzz_1e21_V_per_m2": -1.38, "asymmetry": 0.9, "isotope": "17O", "quadrupole_coupling_size_MHz": 0.854, "highest_NQR_line_MHz": 0.23}, "O4": {"Vzz_1e21_V_per_m2": 1.7, "asymmetry": 0.22, "isotope": "17O", "quadrupole_coupling_size_MHz": 1.05, "highest_NQR_line_MHz": 0.314}, "O5": {"Vzz_1e21_V_per_m2": -1.69, "asymmetry": 0.32, "isotope": "17O", "quadrupole_coupling_size_MHz": 1.04, "highest_NQR_line_MHz": 0.307}, "O6": {"Vzz_1e21_V_per_m2": -1.7, "asymmetry": 0.45, "isotope": "17O", "quadrupole_coupling_size_MHz": 1.05, "highest_NQR_line_MHz": 0.304}, "O7": {"Vzz_1e21_V_per_m2": -1.35, "asymmetry": 0.95, "isotope": "17O", "quadrupole_coupling_size_MHz": 0.835, "highest_NQR_line_MHz": 0.223}, "O8": {"Vzz_1e21_V_per_m2": 2.2, "asymmetry": 0.27, "isotope": "17O", "quadrupole_coupling_size_MHz": 1.36, "highest_NQR_line_MHz": 0.402}}}, "ground_state": {"method": "r²SCAN", "program": "dft", "energy_above_hull_meV_per_atom": 7, "magnetic_order": "none"}, "notes_on_the_results": {"notes": ["By Löwdin's projections, Nb1's d orbitals hold 3.06 electrons, and dxy + dx²−y² − (dxz + dyz)/2 − dz² is +0.01, with z along the axis of Vzz; Nb3's d orbitals hold 3.12 electrons, and dxy + dx²−y² − (dxz + dyz)/2 − dz² is +0.08, with z along the axis of Vzz; Nb4's d orbitals hold 3.11 electrons, and dxy + dx²−y² − (dxz + dyz)/2 − dz² is +0.06, with z along the axis of Vzz. These counts move charge from anions to cations, so they compare only between sites with like neighbours, and to about 0.03 electron. A positive imbalance makes Vzz more positive, but uneven p orbitals, which aren't counted, often outweigh it.", "Where the asymmetry is near 1, Vzz's sign and axis say little."]}, "run_times": {"this_property": ["r²SCAN single point with electric field gradients (32 atoms, 144 k-points): 28 s on 16 vCPUs (AMD EPYC).", "r²SCAN single point (32 atoms, 144 k-points): 32 s on 16 vCPUs (AMD EPYC).", "Together these used 16 vCPU-minutes."]}}